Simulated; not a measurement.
{"formula": "TaV5", "space_group": "P6_3/mmc", "property": "orbital make-up of the electronic states", "method": {"name": "r²SCAN, with Löwdin's projections of the states", "program": "our DFT code", "known_error": "In our tests on 61 crystals, our DFT code and VASP agreed within 0.05 eV on a centre and 1 point on a share nine times in ten, but another choice of orbitals often changes a share by 10 to 60% of itself, and typically moves a centre by 0.1 eV, or by 0.3 for an early metal's d and 0.7 for a metal's p."}, "notes": ["Our DFT code projects the states on free atoms' orbitals, made orthogonal by Löwdin's method, and our own script averages over energy, so counts and shares are approximate.", "A shell's centre is the mean energy of the middle 80% of its filled states, over all its element's atoms, and its marks are the means around their 10% and 90% points. Its count includes its share of the bonds, so a formally empty shell has one too.", "Energies are from the Fermi level, and states are counted down to −17 eV. A shell may have gaps between its marks, so its centre is a mean and needn't be a level. Weight in a distant band can pull a mark far out, and the centre too.", "Densities of states are of both spins, and are converged to about 5%, except beside narrow peaks and in dips. Those at the Fermi level are averaged over about 0.1 eV, so beside a steep edge they take in its tail.", "The rest of the states lies in shells that aren't named, such as most elements' outer s, or in no orbital, as between the atoms. Most metals' empty p shells aren't projected on, so their neighbours' counts and shares take in part of that weight.", "These states are calculated without spin–orbit coupling, which would split Ta 5d."], "values": {"filled_shells": {"Ta 5d": {"electrons_per_atom": 4.1, "centre_eV": -1.5, "lower_mark_eV": -3.2, "upper_mark_eV": -0.4}, "V 3d": {"electrons_per_atom": 4.0, "centre_eV": -1.21, "lower_mark_eV": -2.9, "upper_mark_eV": -0.3}}, "states_at_the_fermi_level_per_eV_per_atom": 1.11, "mean_states_per_eV_per_atom_in_ranges_from_the_fermi_level": {"−1.5 to 0 eV": 1.91, "−0.3 to 0 eV": 1.57, "0 to 0.3 eV": 0.58, "0 to 1.5 eV": 0.84}, "shares_at_the_fermi_level_percent": {"V 3d": 73, "Ta 5d": 9, "the rest": 18}, "states_at_the_fermi_level_per_eV_per_atom_of_its_element": {"Ta 5d": 0.61, "V 3d": 0.97}}, "structure": {"cell": {"a": 4.972, "c": 16.007}, "sites": [["Ta", "4f", "1/3", "2/3", 0.1553], ["V", "4e", 0, 0, 0.0928], ["V", "4f", "1/3", "2/3", 0.6231], ["V", "6g", 0.5, 0, 0], ["V", "6h", 0.8374, 0.6748, 0.25]], "relaxed_in": "r²SCAN", "starting_structure": "a calculated one from the Open Quantum Materials Database"}, "ground_state": {"method": "r²SCAN", "program": "our DFT code", "energy_above_hull_meV_per_atom": 65, "magnetic_order": "none"}, "notes_on_the_results": {"notes": ["Within 1.5 eV of the Fermi level the density of states, per eV and atom and averaged over about 0.1 eV, is highest (2.75) at −0.65 eV. It stays above half of that from −1.33 to −0.08 eV. Within 1.5 eV of the Fermi level it is lowest (0.33) at +0.30 eV."]}, "run_times": {"this_property": ["Our DFT code, r²SCAN single point with density of states (24 atoms, 192 k-points, 900-point k-mesh for the density of states): 69 s on 16 vCPUs (Intel Xeon)."]}}